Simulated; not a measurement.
{"title": "Later ligand exchange, on amorphous Ta₂O₅ with 4.7 OH per nm²: first AlMe₂(OiPr) monomer binds at O–H and loses Me as CH₄; and in this step the grafted group loses Me as CH₄ to another O–H", "sort": "later ligand exchange", "process": "Steps of this sort occur in a precursor's half-cycle of atomic layer deposition. These molecules and this surface are one of many combinations that were calculated for comparison, and need not be a working process.", "equation": "O–H* + O–AlMe(OiPr)* → (O)₂Al(OiPr)* + CH₄", "notation": "A star marks what is bound to the surface. The atoms before a grafted atom count the surface's hydrogens that its ligands have taken, and it may be bonded to more. Me is methyl and OiPr is isopropoxo.", "surface": "amorphous Ta₂O₅ with 4.7 OH per nm², carrying the product of O–H* + AlMe₂(OiPr) → O–AlMe(OiPr)* + CH₄. Its Al atom is bonded to one O and one OH of the face's own", "molecules": ["AlMe₂(OiPr), isopropoxodimethylaluminium (DMAI)", "CH₄, methane"], "series": [{"series": "on several surfaces: first AlMe₂(OiPr) monomer binds at X–H and loses Me as CH₄; and in this step the grafted group loses Me as CH₄ to another X–H", "what_changes": "the surface", "here": "amorphous Ta₂O₅ with 4.7 OH per nm²"}, {"series": "on amorphous Ta₂O₅ with 4.7 OH per nm²: first a precursor of Al binds at O–H and loses Me as CH₄; and in this step the grafted group loses Me as CH₄ to another O–H", "what_changes": "the rest of the precursor", "here": "AlMe₂(OiPr) monomer"}, {"series": "on amorphous Ta₂O₅ with 4.7 OH per nm²: AlMe₂(OiPr) monomer loses one Me after another, the first as it arrives from the gas", "what_changes": "the number of ligands already lost", "here": 1}], "method": {"slab": "The slab was cut from a glass that the learned potential PET-MAD-S 1.6 quenched from the melt, and that r²SCAN+rVV10 relaxed to zero stress. Its lower part is held, and carries three split water molecules. That potential placed the water, and annealed the slab, and r²SCAN+rVV10 then chose among several forms. This is one patch of 1.3 nm² of one glass, whose sites differ from each other and from other patches'. For this record DFT relaxed all but the 49 held atoms of the slab's 117 (AlTa₂₄C₄H₂₁O₆₇), in a periodic cell of 11.13 by 11.42 Å at 92° (1.27 nm²) that is 30 Å high.", "dft": "Plane-wave PAW DFT in our DFT code, with a cutoff of 540 eV (around which the plane waves fade out), the Γ point alone, Gaussian smearing of 0.01 eV and a dipole correction. Each gas is one molecule in a box, at the same cutoff. Structures were converged on r²SCAN+rVV10's own forces, to 0.03 eV/Å unless a doubt says otherwise, by our optimiser, in which a learned potential only chooses the next point. Each energy is then a single point with a search for lower electronic states, magnetic ones included. The values in HSE06-D3(BJ), rev-vdW-DF2, RPBE and ωB97M-V are such single points on r²SCAN+rVV10's structures, and not those methods' own minima or saddles. RPBE has no dispersion term, so can put a state that dispersion binds, as it does a large adsorbed molecule, far too high.", "search": "Paths were searched with the potential PET-MAD (PET-MAD-S 1.6, learned from r²SCAN without spin), with D3(BJ) added. From 10 choices of reacting atoms it relaxed 224 poses with the bonds half made, tried to climb from 32 of them to saddles, and drove the bonds from 20 other starts, and found 47 paths, repeats included. The choices were of these sorts: at an OH bonded to one Al and one Ta, with that group's own hydrogen; at an OH bonded to one Ta, with that group's own hydrogen; at an OH bonded to two Ta, with that group's own hydrogen; at an OH bonded to one Al and one Ta, with the proton of a neighbour, an OH bonded to one Ta; at an OH bonded to two Ta, with the proton of a neighbour, an OH bonded to one Ta; at an OH bonded to one Ta, with the proton of a neighbour, an OH bonded to two Ta. A second learned potential made 192 further searches for saddles. The path that is given began as the second potential's proposal. 9 of the lowest paths were then tried in DFT. The record gives one that runs downhill from the gas if there is one, and otherwise the lowest, preferring those without side reactions. Each saddle has a negative curvature in DFT, and was followed down on both sides. A lower path, or another reaction altogether, may exist.", "zero_point_terms": "They are harmonic, from the vibrations of 15 atoms at and around the reacting bonds, with all the others held. Each is for r²SCAN+rVV10's own states, and needn't suit a method whose value is between others.", "warnings": "The optimiser's points go through the program's interface for dynamics, which can warn of a trajectory's energy whenever the search jumps to an unrelated structure. A real change of electronic state at a given structure shows against its single point, and is then listed as a doubt."}, "known_errors": ["This sort of step missed our check against measurements. Against 4 measured apparent activation energies, of silanes with silica's OH and of water with Al–CH₃, with zero-point terms added, r²SCAN+rVV10 was off by 0.27 eV on average (31% of their mean size), and too low in 2. On the same structures the error was 0.26 eV (30%) in HSE06-D3(BJ), 0.28 eV (33%) in rev-vdW-DF2, 0.48 eV (56%) in RPBE. Of 5 differences over 0.3 eV between those cases, r²SCAN+rVV10 had the right sign in 3, and was off by 0.45 eV (55%) on average. One reference was measured in supercritical CO₂, and one is our slope through two measured rates. No barrier of a metal precursor, or on a nitride, was checked. As a rough test of energies, one molecule's ligand exchanges in r²SCAN+rVV10 released this share of a whole cycle's measured heat, which includes the film's condensation: 72% for Al₂O₃.", "In 97 random steps of this kind, searched with one potential, a second search with twice the tries found a path more than 0.1 eV lower, or one with no barrier, in 16, where barriers averaged 0.9 eV. Three slower ones hadn't ended, and neither search can find a mechanism that wasn't among its routes.", "On our structures, mostly of non-metals, VASP's single points repeated 133 of r²SCAN+rVV10's barriers to 0.008 eV on average (1% of their mean size), and 159 reaction energies to 0.012 eV (1%). A finer k-mesh moved such values by under 0.01 eV on average (under 1%), and by 0.17 eV at most.", "Energies are electronic ones, extrapolated to no smearing, with no zero-point, thermal or entropy terms and no spin–orbit coupling. They hold for this slab and coverage, and the slab's size wasn't varied for this case."], "doubts": ["Some of these results are doubtful; see the notes after them."], "reacting_bonds": {"site_and_mechanism": "at an OH bonded to one Ta, with the proton of a neighbour, an OH bonded to two Ta", "bonds_to_form": ["H96–C103", "Al102–O94"], "bonds_to_break": ["O79–H96", "Al102–C103"]}, "outcome": "One saddle was found on the path.", "values": [{"quantity": "barrier", "definition": "The energy of the saddle less that of the surface before the step. The path itself starts 0.27 eV above the latter, and no barrier between those two was calculated.", "eV": {"r²SCAN+rVV10": 0.86, "HSE06-D3(BJ)": 0.93, "rev-vdW-DF2": 0.91, "RPBE": 0.93, "ωB97M-V": 1.04}, "agreement": "The slab's 4 methods with dispersion span 0.18 eV, or 21% of r²SCAN+rVV10's value.", "zero_point_term_to_add_eV": {"r²SCAN+rVV10": -0.09}}, {"quantity": "reverse barrier", "definition": "The energy of the saddle less that of the path's end.", "eV": {"r²SCAN+rVV10": 1.4, "HSE06-D3(BJ)": 1.51, "rev-vdW-DF2": 1.43, "RPBE": 1.53, "ωB97M-V": 1.56}, "agreement": "The slab's 4 methods with dispersion span 0.16 eV, or 11% of r²SCAN+rVV10's value.", "zero_point_term_to_add_eV": {"r²SCAN+rVV10": -0.1}}, {"quantity": "reaction energy", "definition": "The energy of the products apart less that of the surface before the step. It's negative where the step releases energy. The surface after was relaxed from this path's end, and may not be in its lowest form.", "eV": {"r²SCAN+rVV10": -0.35, "HSE06-D3(BJ)": -0.35, "rev-vdW-DF2": -0.35, "RPBE": -0.64, "ωB97M-V": -0.32}, "agreement": "The slab's 4 methods with dispersion agree on the sign, and span 0.03 eV, or 9% of r²SCAN+rVV10's value. RPBE, without dispersion, has the same sign as r²SCAN+rVV10.", "zero_point_term_to_add_eV": {"r²SCAN+rVV10": -0.03}}, {"quantity": "reaction energy before anything leaves", "definition": "The energy of the path's end less that of the surface before the step.", "eV": {"r²SCAN+rVV10": -0.53, "HSE06-D3(BJ)": -0.57, "rev-vdW-DF2": -0.52, "RPBE": -0.6, "ωB97M-V": -0.52}, "agreement": "The slab's 4 methods with dispersion agree on the sign, and span 0.05 eV, or 9% of r²SCAN+rVV10's value. RPBE, without dispersion, has the same sign as r²SCAN+rVV10.", "zero_point_term_to_add_eV": {"r²SCAN+rVV10": 0.01}}, {"quantity": "desorption energy of what leaves", "definition": "The energy of the products apart less that of the path's end. It includes the surface's relaxation afterwards, and no barrier to it was searched for.", "eV": {"r²SCAN+rVV10": 0.19, "HSE06-D3(BJ)": 0.22, "rev-vdW-DF2": 0.17, "RPBE": -0.04, "ωB97M-V": 0.2}, "agreement": "The slab's 4 methods with dispersion agree on the sign, and span 0.05 eV, or 26% of r²SCAN+rVV10's value. RPBE, without dispersion, has the opposite sign to r²SCAN+rVV10.", "zero_point_term_to_add_eV": {"r²SCAN+rVV10": -0.04}}], "rate_constants": {"about": "log₁₀ of rates in s⁻¹ over one saddle at one site, by harmonic transition-state theory. Each takes its method's energies, and r²SCAN+rVV10's quantum vibrations of the atoms that the zero-point terms cover, with those under 50 cm⁻¹ raised to that. The spread is that of the methods with dispersion. It isn't the whole error, since tunnelling, other paths, anharmonic motion and the other atoms' entropy are left out. None is given where a barrier is too low for the theory, or from a molecule that the method binds by under 3kT. They haven't been checked against measurements, and aren't rates of growth or etching.", "tables": [{"of": "From the surface before the step over the saddle.", "rates": [{"celsius": 100, "log10_per_second": {"r²SCAN+rVV10": 1.7, "HSE06-D3(BJ)": 0.7, "rev-vdW-DF2": 1.1, "RPBE": 0.8, "ωB97M-V": -0.7}, "spread_in_decades": 2.4}, {"celsius": 200, "log10_per_second": {"r²SCAN+rVV10": 3.9, "HSE06-D3(BJ)": 3.2, "rev-vdW-DF2": 3.5, "RPBE": 3.2, "ωB97M-V": 2.1}, "spread_in_decades": 1.8}, {"celsius": 300, "log10_per_second": {"r²SCAN+rVV10": 5.4, "HSE06-D3(BJ)": 4.8, "rev-vdW-DF2": 5.0, "RPBE": 4.8, "ωB97M-V": 3.8}, "spread_in_decades": 1.6}, {"celsius": 400, "log10_per_second": {"r²SCAN+rVV10": 6.4, "HSE06-D3(BJ)": 5.9, "rev-vdW-DF2": 6.1, "RPBE": 5.9, "ωB97M-V": 5.1}, "spread_in_decades": 1.3}]}, {"of": "Backwards from the path's end over the saddle. The molecule can desorb instead, so this doesn't rank gases by how readily they react.", "rates": [{"celsius": 100, "log10_per_second": {"r²SCAN+rVV10": -6.6, "HSE06-D3(BJ)": -8.0, "rev-vdW-DF2": -7.0, "RPBE": null, "ωB97M-V": -8.7}, "spread_in_decades": 2.1}, {"celsius": 200, "log10_per_second": {"r²SCAN+rVV10": -3.0, "HSE06-D3(BJ)": -4.1, "rev-vdW-DF2": -3.3, "RPBE": null, "ωB97M-V": -4.7}, "spread_in_decades": 1.7}, {"celsius": 300, "log10_per_second": {"r²SCAN+rVV10": null, "HSE06-D3(BJ)": -1.6, "rev-vdW-DF2": null, "RPBE": null, "ωB97M-V": -2.1}}, {"celsius": 400, "log10_per_second": {"r²SCAN+rVV10": null, "HSE06-D3(BJ)": 0.2, "rev-vdW-DF2": null, "RPBE": null, "ωB97M-V": null}}]}]}, "states": {"about": "All of these are r²SCAN+rVV10's, unless a key names another method. An atom's number is its place in the cell, and a bonded neighbour is any atom within about 1.3 times the sum of the covalent radii, which at a saddle can be a mere contact. Energies count from the surface before the step, with any arriving gas far away. An imaginary wavenumber is from DFT's curvature along a direction that the optimiser's model gave, so its size is a lower limit. Stiff vibrations are the harmonic ones above 1300 cm⁻¹, of the atoms around the reacting bonds alone. A slab's gap and edges are those of the whole thin slab at its k-points, surface states and underside included, so they aren't the material's own. Where a molecule has no bound empty level, its LUMO is a state of its box. The dipole is the whole cell's, and is positive where its positive end is on top.", "in_order": [{"state": "the surface before the step", "is": "a minimum", "energy_eV": 0.0, "lengths_Å": {"H96–C103": 3.4, "Al102–O94": 3.1, "O79–H96": 0.96, "Al102–C103": 1.96}, "stiff_vibrations_per_cm": [1452, 1459, 2951, 2994, 3062, 3093, 3691, 3836], "bonded_neighbours_Å": {"O79": "H96 0.96, Ta62 2.10, Ta77 2.17", "O94": "H95 1.00, Ta77 1.87", "H96": "O79 0.96", "Al102": "O110 1.74, O100 1.82, O84 1.84, C103 1.96", "C103": "H106 1.09, H104 1.09, H105 1.10, Al102 1.96"}, "bader_charges_e": {"O79": -1.26, "O94": -1.22, "H96": 0.61, "Al102": 2.52, "C103": -0.73}, "gap_eV": {"r²SCAN+rVV10": 3.34, "HSE06-D3(BJ)": 4.42}, "band_edges_from_the_vacuum_eV": {"r²SCAN+rVV10": {"highest_filled": -6.66, "lowest_empty": -3.32}, "HSE06-D3(BJ)": {"highest_filled": -7.42, "lowest_empty": -3.01}}, "dipole_e_Å": 0.06}, {"state": "the path's start", "is": "a minimum", "energy_eV": 0.27, "lengths_Å": {"H96–C103": 2.72, "Al102–O94": 2.0, "O79–H96": 0.96, "Al102–C103": 1.97}}, {"state": "the saddle", "is": "a saddle", "energy_eV": 0.86, "lengths_Å": {"H96–C103": 1.45, "Al102–O94": 1.88, "O79–H96": 1.22, "Al102–C103": 2.1}, "angles_deg": {"O79–H96–C103": 172, "Al102–C103–H96": 78, "C103–Al102–O94": 106}, "imaginary_wavenumber_per_cm": 1081, "stiff_vibrations_per_cm": [1382, 1456, 1545, 2961, 3062, 3116, 3853, 3859], "bonded_neighbours_Å": {"O79": "H96 1.22, Ta62 1.99, Ta77 2.11", "O94": "H95 0.96, Al102 1.88, Ta77 2.10", "H96": "O79 1.22", "Al102": "O110 1.73, O100 1.88, O94 1.88, O84 1.89, C103 2.10", "C103": "H106 1.09, H104 1.09, H105 1.10, Al102 2.10"}, "bader_charges_e": {"O79": -1.23, "O94": -1.36, "H96": 0.5, "Al102": 2.57, "C103": -0.67}, "gap_eV": {"r²SCAN+rVV10": 2.79, "HSE06-D3(BJ)": 3.94}, "dipole_e_Å": 0.12}, {"state": "the path's end", "is": "a minimum", "energy_eV": -0.53, "lengths_Å": {"H96–C103": 1.09, "Al102–O94": 1.8, "O79–H96": 6.48, "Al102–C103": 6.37}, "bonded_neighbours_Å": {"O79": "Ta62 1.90, Ta77 2.00", "O94": "H95 0.96, Al102 1.80, Ta77 2.22", "H96": "C103 1.09", "Al102": "O110 1.68, O84 1.77, O94 1.80, O100 1.80", "C103": "H104 1.09, H96 1.09, H106 1.09, H105 1.09"}, "bader_charges_e": {"O79": -1.18, "O94": -1.4, "H96": -0.01, "Al102": 2.58, "C103": -0.01}, "gap_eV": {"r²SCAN+rVV10": 3.55, "HSE06-D3(BJ)": 4.7}, "dipole_e_Å": 0.34}, {"state": "the surface after the step", "is": "a minimum", "lengths_Å": {"Al102–O94": 1.8}, "stiff_vibrations_per_cm": [3852, 3866], "bonded_neighbours_Å": {"O79": "Ta62 1.90, Ta77 2.00", "O94": "H95 0.96, Al102 1.80, Ta77 2.22", "Al102": "O110 1.68, O84 1.77, O94 1.80, O100 1.80"}, "bader_charges_e": {"O79": -1.18, "O94": -1.4, "Al102": 2.58}, "gap_eV": {"r²SCAN+rVV10": 3.63, "HSE06-D3(BJ)": 4.79}, "band_edges_from_the_vacuum_eV": {"r²SCAN+rVV10": {"highest_filled": -6.5, "lowest_empty": -2.87}, "HSE06-D3(BJ)": {"highest_filled": -7.31, "lowest_empty": -2.53}}, "dipole_e_Å": 0.39}, {"state": "the leaving gas", "is": "a molecule of CH₄", "lengths_Å": {"H96–C103": 1.09}, "bonded_neighbours_Å": {"H96": "C103 1.09", "C103": "H105 1.09, H104 1.09, H96 1.09, H106 1.09"}, "bader_charges_e": {"H96": -0.01, "C103": 0.02}, "homo_lumo_gap_eV": {"r²SCAN+rVV10": 9.74, "HSE06-D3(BJ)": 10.18}}]}, "structures": {"about": "Positions in Å of the reacting groups and the atoms that hold them, with the vacuum along +z. The slab is periodic in its plane, so two bonded atoms may be printed a cell apart. The minima and saddles are r²SCAN+rVV10's.", "the path's start": "Ta62 8.26 10.13 14.17; Ta77 6.10 11.71 15.93; O79 8.03 10.71 16.14; O84 5.38 9.86 16.10; O94 5.93 11.29 17.91; H95 6.16 11.88 18.64; H96 8.17 10.06 16.85; O100 3.91 8.28 17.11; Al102 5.17 9.44 17.98; C103 6.75 8.34 18.40; H104 7.29 8.05 17.49; H105 6.45 7.40 18.89; H106 7.46 8.82 19.08; O110 4.01 9.81 19.21", "the saddle": "Ta62 8.23 10.15 14.22; Ta77 6.11 11.74 15.81; O79 7.87 10.60 16.12; O84 5.42 9.85 15.96; O94 5.76 11.28 17.83; H95 6.06 11.79 18.59; H96 7.59 9.72 16.90; O100 4.10 8.35 17.17; Al102 5.51 9.42 17.81; C103 7.43 8.58 17.79; H104 8.27 8.27 17.16; H105 6.82 7.66 17.79; H106 7.80 8.74 18.80; O110 5.09 9.14 19.46", "the path's end": "Ta62 8.25 10.18 14.25; Ta77 6.22 11.72 15.76; O79 8.00 10.84 16.02; O84 5.62 9.74 15.80; O94 5.75 11.08 17.83; H95 6.16 11.50 18.59; H96 11.90 6.62 19.01; O100 4.02 8.55 17.23; Al102 5.63 9.31 17.52; C103 11.44 5.91 18.32; H104 12.18 5.50 17.64; H105 10.68 6.43 17.74; H106 11.00 5.09 18.90; O110 6.57 8.30 18.47"}, "notes_on_the_results": {"doubts": ["The step draws O100 and O94, which are to hold Al102, from 4.5 to 3.1 Å apart. Its energies include any strain of that, and may be far lower at a closer pair."]}, "run_times": ["search for the lowest product with the learned potential PET-MAD and D3(BJ), 2 runs (117 to 122 atoms): 782 to 921 s each on 16 vCPUs (AMD EPYC).", "first guesses at the step's saddles with the learned potential PET-MAD and D3(BJ), 2 runs (117 to 122 atoms): 488 to 980 s each on 16 vCPUs (AMD EPYC, Intel Xeon).", "relaxations with a learned potential, and not DFT, 2 runs (112 to 117 atoms): 14 to 55 s each on one shared H100.", "checks of the proposed structures with the learned potential PET-MAD and D3(BJ), 3 runs (117 to 122 atoms): 72 to 162 s each on 8 vCPUs (AMD EPYC, Intel Xeon).", "r²SCAN+rVV10 relaxation in our DFT code, with the learned potential PET-MAD choosing the steps, 11 runs (102 to 117 atoms): 64 to 296 s each on 16 vCPUs (AMD EPYC, Intel Xeon).", "r²SCAN+rVV10 single point in our DFT code, with a search for lower electronic states, 14 runs (102 to 117 atoms): 101 to 369 s each on 16 vCPUs (AMD EPYC, Intel Xeon, Intel Xeon 6975P-C).", "r²SCAN+rVV10 relaxation of a molecule in our DFT code, with the learned potential PET-MAD choosing the steps, 3 runs (5 to 20 atoms): 15 to 46 s each on 8 vCPUs (AMD EPYC).", "r²SCAN+rVV10 single point of a molecule in our DFT code, with a search for lower electronic states, 3 runs (5 to 20 atoms): 15 to 35 s each on 8 vCPUs (AMD EPYC).", "search for the step's paths with the learned potential PET-MAD and D3(BJ) (117 atoms): 5,598 s on 16 vCPUs (Intel Xeon).", "searches for saddles and their ends with a learned potential, and not DFT, 3 runs (117 atoms): 41 to 176 s each on one shared H100.", "turning groups about their bonds, with no energies: 2 s on 4 vCPUs (Intel Xeon).", "r²SCAN+rVV10 search for saddles and their ends in our DFT code, with the learned potential PET-MAD choosing the steps (117 atoms): 2,737 s on 16 vCPUs (Intel Xeon).", "rev-vdW-DF2 single point of a molecule in our DFT code, with a search for lower electronic states (5 atoms): 13 s on 8 vCPUs (AMD EPYC).", "RPBE single point of a molecule in our DFT code, with a search for lower electronic states (5 atoms): 7 s on 8 vCPUs (AMD EPYC).", "HSE06-D3(BJ) single point of a molecule in our DFT code, with a search for lower electronic states (5 atoms): 13 s on 8 vCPUs (AMD EPYC).", "ωB97M-V single point of a molecule in our DFT code, with a search for lower electronic states (5 atoms): 31 s on 8 vCPUs (AMD EPYC).", "rev-vdW-DF2 single point in our DFT code, with a search for lower electronic states (117 atoms): 99 s on 16 vCPUs (AMD EPYC 9755).", "RPBE single point in our DFT code, with a search for lower electronic states (117 atoms): 106 s on 16 vCPUs (Intel Xeon).", "HSE06-D3(BJ) single point in our DFT code, with a search for lower electronic states (117 atoms): 21 s on one H100.", "ωB97M-V single point in our DFT code, with a search for lower electronic states (117 atoms): 52 s on one H100.", "rev-vdW-DF2 single points on 3 structures in our DFT code, with a search for lower electronic states (117 atoms): 278 s on 16 vCPUs (Intel Xeon).", "RPBE single points on 3 structures in our DFT code, with a search for lower electronic states (117 atoms): 398 s on 16 vCPUs (Intel Xeon).", "HSE06-D3(BJ) single points on 3 structures in our DFT code, with a search for lower electronic states (117 atoms): 60 s on one H100.", "ωB97M-V single points on 3 structures in our DFT code, with a search for lower electronic states (117 atoms): 159 s on one H100.", "r²SCAN+rVV10 force constants by finite differences in our DFT code, 4 runs (112 to 117 atoms): 986 to 1,913 s each on 16 vCPUs (AMD EPYC, Intel Xeon).", "r²SCAN+rVV10 force constants by finite differences in our DFT code (5 atoms): 55 s on 8 vCPUs (AMD EPYC)."]}